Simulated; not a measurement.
{"formula": "SbTeCl", "space_group": "P3m1", "property": "Bader charges", "method": {"name": "r²SCAN+rVV10, with Bader's analysis of the density", "program": "our DFT code", "known_error": "In our tests on over 100 crystals, our DFT code's and VASP's mean charges of an element differed by 0.01 e in the median, and by about 0.3 e at most, in perchlorates, where our DFT code's match a calculation with all the electrons."}, "notes": ["A Bader charge is not an oxidation state: in a salt it's usually smaller, and in an alloy it also counts how the atoms share the space.", "Our own script averages the atoms' charges, and gives any maximum of the density on a bond between two like atoms of a non-metal or metalloid to those atoms.", "The values leave out spin–orbit coupling.", "The remaining notes are on the crystal's structure and ground state.", "The gap in r²SCAN+rVV10 is typically 20 to 30% too narrow, by our tests.", "With spin–orbit coupling a gap in r²SCAN+rVV10 is usually too narrow, so it needn't be nearer the real one than the gap without."], "structure": {"cell": {"a": 4.148, "c": 6.27}, "sites": [["Sb", "1a", 0, 0, 0], ["Te", "1b", "1/3", "2/3", 0.2738], ["Cl", "1c", "2/3", "1/3", 0.7315]], "relaxed_in": "r²SCAN+rVV10", "starting_structure": "a calculated one, made by putting other elements into a structure from the Materials Project or the Crystallography Open Database and relaxing it with the learned potential PET-OMat"}, "values": {"mean_charges_e": {"Sb": 0.93, "Te": -0.28, "Cl": -0.65}, "mean_basin_volumes_Å3": {"Sb": 24.1, "Te": 38.8, "Cl": 30.5}}, "ground_state": {"method": "r²SCAN+rVV10", "program": "our DFT code", "energy_above_hull_meV_per_atom": 4, "magnetic_order": "none"}, "run_times": {"this_property": ["Our DFT code, r²SCAN+rVV10 single point with Bader charges (3 atoms, 450 k-points): 18 s on 4 vCPUs (Intel Xeon)."]}}